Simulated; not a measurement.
{"step": "CH3CH2OH* → CH2CH2OH* + H*", "covered_by": "CH3*, 6 in the cell, or 5.9 a nm²", "face": "Ru(0001)", "about": "Part of a network of reactions for the thermal atomic layer deposition of Ru on itself. The slab was cut from the crystal at rev-vdW-DF2's lattice (a = 2.711, c = 4.276 Å), and is 6.4 Å thick, with its lowest 50% of atoms held. In rev-vdW-DF2's tests of this slab with Cl, CO and an adatom, a finer k-mesh than the energies' moved an energy of adsorption by up to 0.01 eV (0.5%), a wider cell (where the site was the same) by 0.01 eV (0.6%), and more held layers by 0.07 eV (3.3%), where the percentages are of those energies' mean size.", "method": "Plane-wave PAW DFT in our DFT code. rev-vdW-DF2 made the structures and vibrations, from starts that learned potentials proposed, and r²SCAN+rVV10, optB88-vdW and RPBE are single points on those structures. optB88-vdW is close kin to rev-vdW-DF2, so their agreement shows little. RPBE has no dispersion, so it binds large fragments too weakly, to the slab and to each other. A star marks what is adsorbed. Energies are electronic, with no zero-point energy unless they say so. PET-MAD ran with D3 dispersion. The slab is Ru64, with its lowest 32 atoms held, in a cell of 1.02 nm² by 22.5 Å, with a dipole correction. Its k-mesh is 2×2 shifted for structures and 3×3 shifted for energies, which are extrapolated from a Gaussian smearing of 0.2 eV. Each energy had a search for lower electronic states. rev-vdW-DF2's also tested for a magnet, and the other methods have spin only where it found one. In a bond or a structure the slab's atoms are marked (s) and the layer's (l), and z is from the slab's highest atom under the layer alone. Atoms count as bonded within 1.22 times the sum of their covalent radii plus 0.1 Å, and hollows of different stacking aren't told apart. Wavenumbers are with the slab held still, so by the reduced mass the stretch of a bond to one of its atoms is too low, by up to about half where that atom is much the lighter. The layer is held still too, so the stretch of a heavy atom's bond to one of its light atoms can be several times too low. The layer's copies are spectators, and whatever the equation names is added to them. Every structure has that same count, which stay whole on the slab but are arranged anew, and its energy is taken against the layer alone, as its own search arranged it, which needn't be the lowest way. What is added can squeeze the spectators into the rest of a small cell, which can cost more than on a wide face at this coverage. Only a metal atom that is added, bare or in a complex, may bond to spectators, and not if one of its ligands is their like. Any other bond to one counts as another species, and so as another step. Whether such a layer would form, or last at a process's temperature, isn't tested here. Each reactant and product is at its lowest found, in a cell of its own with the whole layer.", "the_layer_alone_in_rev-vdW-DF2": {"copies_by_their_bonds": {"C to 3 Ru": 4, "C to 2 Ru": 2}}, "search": "The learned potential PET-MAD began 18 scans and 40 guesses with the bonds half made, tried tops in 64 further arrangements of the spectators, and refined the lowest. DFT tried 3 of its lowest paths, and a lower one may exist. Moves between sites, of the spectators too, are taken to be faster than the step.", "known_errors": ["Against 15 barriers of small molecules on Ru, Rh, Ir and NiAl, derived from measurements (three are those of functionals that match molecular beams, one of them RPBE), the mean absolute error was 0.41 eV (46% of the mean size) in rev-vdW-DF2, 0.50 (55%) in r²SCAN+rVV10, 0.35 (39%) in optB88-vdW and 0.16 (18%) in RPBE. On average rev-vdW-DF2 put the 7 from the gas 0.56 eV (77%) too low, the 5 splittings on the surface 0.29 eV (31%) too low and the 3 recombinations 0.28 eV (22%) too high. In rev-vdW-DF2, 29 differences between them of over 0.2 eV (0.87 on average) were 58% off, and 86% had the right sign. So rev-vdW-DF2 missed our pass mark (0.2 eV and 25%, with differences under 50% off and 85% right in sign). RPBE met it. Trends between faces are barely tested. No measured case had a halogen, a precursor or a large ligand, or was on Mo or a silicide.", "That check is of clean faces. Among spectators only two values were checked, water's binding among O on Ru and CO's barrier to burning among O on Rh (with 0.44 of a layer, against the measured 0.5), and the mean absolute error was 0.18 eV (20% of the mean size) in rev-vdW-DF2, 0.33 (37%) in r²SCAN+rVV10, 0.18 (21%) in optB88-vdW and 0.27 (30%) in RPBE. These are too few for a pass.", "A lower arrangement may exist. A fragment that is no step's reactant has seldom had such a start.", "Of 161 random states and tops on covered faces, a search twice as long from another seed found one lower by over 0.1 eV for 29 (18%), by 1.12 eV at most, and only a higher one for 25. It found one for 1 of the 2 that had none.", "In 14 random cases with no spin in the narrower cells, VASP's r²SCAN+rVV10 gave the saddles' heights over their two ends within 0.008 eV of this program's on average (1.0% of their mean size), and 0.04 eV at worst."], "outcome": "The top is a saddle that was converged on DFT's forces, with a negative curvature along its mode. DFT relaxations from its two sides gave the structures before and after it. Those could stop at 0.05 eV/Å, so either may be a shelf and no true minimum.", "top_above_the_reactants_eV": {"covered": {"rev-vdW-DF2": 0.79, "r²SCAN+rVV10": 0.73, "optB88-vdW": 0.86, "RPBE": 1.22, "range": "0.49 eV, 54% of their mean size (0.13 eV without RPBE)"}, "clean": {"rev-vdW-DF2": 0.59, "r²SCAN+rVV10": 0.56, "optB88-vdW": 0.7, "RPBE": 0.87}}, "top_above_the_free_molecule_eV": {"covered": {"rev-vdW-DF2": 0.31, "r²SCAN+rVV10": 0.16, "optB88-vdW": 0.17, "RPBE": 1.51, "range": "1.35 eV, 251% of their mean size (0.15 eV without RPBE)", "signs": "agree"}, "clean": {"rev-vdW-DF2": -0.24, "r²SCAN+rVV10": -0.45, "optB88-vdW": -0.17, "RPBE": 0.84}}, "top_above_the_products_eV": {"covered": {"rev-vdW-DF2": 0.99, "r²SCAN+rVV10": 1.0, "optB88-vdW": 1.02, "RPBE": 0.96, "range": "0.06 eV, 6% of their mean size (0.03 eV without RPBE)"}, "clean": {"rev-vdW-DF2": 0.85, "r²SCAN+rVV10": 0.95, "optB88-vdW": 0.81, "RPBE": 0.74}}, "reaction_energy_eV": {"covered": {"rev-vdW-DF2": -0.2, "r²SCAN+rVV10": -0.27, "optB88-vdW": -0.15, "RPBE": 0.27, "range": "0.54 eV, 243% of their mean size (0.12 eV without RPBE)", "signs": "differ, but only by RPBE's"}, "clean": {"rev-vdW-DF2": -0.26, "r²SCAN+rVV10": -0.38, "optB88-vdW": -0.11, "RPBE": 0.13}}, "rise_of_the_top_from_the_clean_face_eV": {"rev-vdW-DF2": 0.55, "r²SCAN+rVV10": 0.62, "optB88-vdW": 0.34, "RPBE": 0.67, "range": "0.33 eV, 61% of their mean size (0.28 eV without RPBE)", "signs": "agree"}, "rates": {"about": "By transition-state theory, at kT/h over the highest in free energy of the top and the two sides, with no tunnelling, diffusion or count of equivalent paths. Where two fragments meet, a constant is per site, and is to be multiplied by both coverages. The adsorbate's atoms vibrate harmonically on a rigid slab, with imaginary modes and those under 50 cm⁻¹ raised to that, which understates the entropy of what is loosely bound. They leave out the layer's own vibrations and the entropy of its arrangements.", "°C": [200, 300, 400], "forward": {"rev-vdW-DF2_zero_point_change_to_the_top_eV": -0.14, "rev-vdW-DF2_prefactor_over_the_top_at_300_°C_per_s": "4.4e+11", "log10_rate_constant_per_s": {"rev-vdW-DF2": [4.7, 5.9, 6.8], "r²SCAN+rVV10": [5.4, 6.5, 7.3], "optB88-vdW": [3.9, 5.3, 6.3], "RPBE": [0.1, 2.1, 3.6], "range": [5.3, 4.4, 3.7], "range_without_RPBE": [1.5, 1.2, 1.0]}}, "backward": {"rev-vdW-DF2_zero_point_change_to_the_top_eV": -0.03, "rev-vdW-DF2_prefactor_over_the_top_at_300_°C_per_s": "2.1e+13", "log10_rate_constant_per_s": {"rev-vdW-DF2": [3.0, 4.9, 6.2], "r²SCAN+rVV10": [2.9, 4.8, 6.1], "optB88-vdW": [2.8, 4.7, 6.0], "RPBE": [3.4, 5.2, 6.5], "range": [0.6, 0.5, 0.5], "range_without_RPBE": [0.2, 0.2, 0.2]}}, "from_the_gas": {"about": "Of an ideal gas that is trapped at every collision, and then either leaves or takes this step, on 15 sites a nm². It assumes a free way to where the path begins, which may be a ready hole in the layer, so the real chance may be orders of magnitude lower.", "collisions_per_site_and_s_at_10_Pa": [12000.0, 11000.0, 10000.0], "log10_chance_per_collision_if_the_way_in_is_free": {"rev-vdW-DF2": [-7.4, -6.9, -6.5], "r²SCAN+rVV10": [-5.8, -5.6, -5.4], "optB88-vdW": [-5.9, -5.7, -5.5], "RPBE": [-20.2, -17.5, -15.5], "range": [14.4, 11.9, 10.1], "range_without_RPBE": [1.6, 1.3, 1.1]}}}, "in_rev-vdW-DF2": {"apart": {"CH3CH2OH*": "no bond to the slab", "CH2CH2OH*": "C to 1 Ru; O to 1 Ru", "H*": "H to 3 Ru"}, "along_the_path": {"before": {"eV_against_the_top_on_the_structures_mesh": -0.66, "parting_C1–H4_Å": 1.11, "bonded": "O to 1 Ru"}, "top": {"eV_against_the_top_on_the_structures_mesh": 0.0, "parting_C1–H4_Å": 1.5, "bonded": "C to 1 Ru; H to 1 Ru; O to 1 Ru"}, "after": {"eV_against_the_top_on_the_structures_mesh": -0.51, "parting_C1–H4_Å": 2.36, "bonded": "C to 1 Ru; H to 3 Ru; O to 1 Ru"}}, "at_the_top": {"bonds_to_the_slab_Å": {"C1–Ru(s)": [2.32], "H4–Ru(s)": [1.69], "O8–Ru(s)": [2.23]}, "own_bonds_Å": {"C1–H2": 1.11, "C1–H3": 1.1, "C1–C5": 1.51, "C5–H6": 1.11, "C5–H7": 1.1, "C5–O8": 1.45, "O8–H9": 0.98}, "bader_charge_e": -0.16, "bader_charges_e": {"C1": -0.16, "H2": 0.01, "H3": 0.02, "H4": -0.03, "C5": 0.46, "H6": 0.01, "H7": 0.02, "O8": -1.07, "H9": 0.57}, "work_function_eV": {"the_layer_alone": 3.84, "with_it": 3.69}, "wavenumbers_cm-1": "927i 127 141 172 192 276 331 377 472 508 718 875 914 1036 1047 1144 1200 1304 1340 1385 1416 1765 2889 2910 2937 3005 3533", "to_the_nearest_spectators_Å": ["H7–H(l) 2.05", "H3–H(l) 2.14", "H9–C(l) 2.19"], "structure_Å": "C1 0.00 0.00 2.34; H2 0.07 -0.90 2.98; H3 0.95 0.53 2.48; H4 -0.43 -1.00 1.31; C5 -1.17 0.82 2.82; H6 -1.13 0.98 3.92; H7 -2.13 0.32 2.59; O8 -1.27 2.12 2.20; H9 -0.54 2.70 2.51; Ru(s) 0.13 -0.04 0.03; Ru(s) -1.23 2.27 -0.03; H(l) -4.03 -0.42 2.48; H(l) 1.94 2.36 1.96; C(l) -0.01 4.80 2.17"}}, "notes": ["CH3CH2OH* is bound differently on the clean face (O to 1 Ru), so the two faces' values are of unlike states.", "In RPBE the reactant lies above the free molecule at this structure, so barriers and rates from that state mean little there."], "run_times": ["a search for a fragment's layers with the learned potential PET-MAD (120 atoms): 2,572 s on 16 vCPUs (AMD EPYC).", "anneals by molecular dynamics, and relaxations with a learned potential, and not DFT (88 atoms): 100 s on one shared H100.", "relaxations with a learned potential, and not DFT (88 atoms): 2 s on one shared H100.", "rev-vdW-DF2 relaxation of a slab in our DFT code, 4 runs (88 atoms): 51 to 123 s each on 16 vCPUs (AMD EPYC).", "rev-vdW-DF2 single point on a slab in our DFT code, with a search for lower electronic states, 3 runs (88 to 97 atoms): 33 to 409 s each on 16 vCPUs (AMD EPYC).", "a search for a fragment's poses with the learned potential PET-MAD (73 atoms): 153 s on 16 vCPUs (AMD EPYC).", "a search for a step's saddles with the learned potential PET-MAD, 2 runs (73 to 97 atoms): 321 to 841 s each on 16 vCPUs (AMD EPYC).", "a search for a fragment's poses among spectators with the learned potential PET-MAD (97 atoms): 643 s on 16 vCPUs (Intel Xeon).", "rev-vdW-DF2 search for a saddle and its ends in our DFT code, with the learned potential PET-MAD choosing the steps (97 atoms): 1,004 s on 16 vCPUs (AMD EPYC).", "r²SCAN+rVV10 single point on a slab in our DFT code, with a search for lower electronic states, 2 runs (88 to 97 atoms): 124 to 386 s each on 16 vCPUs (AMD EPYC, Intel Xeon).", "optB88-vdW single point on a slab in our DFT code, with a search for lower electronic states, 2 runs (88 to 97 atoms): 43 to 113 s each on 16 vCPUs (AMD EPYC, Intel Xeon).", "RPBE single point on a slab in our DFT code, with a search for lower electronic states, 2 runs (88 to 97 atoms): 45 to 53 s each on 16 vCPUs (AMD EPYC, Intel Xeon).", "rev-vdW-DF2 force constants of an adsorbate by finite differences in our DFT code, 2 runs (97 atoms): 496 to 1,670 s each on 16 vCPUs (Intel Xeon)."]}